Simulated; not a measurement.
{"formula": "CaPdAs", "space_group": "P6_3/mmc", "property": "Bader charges", "method": {"name": "r²SCAN, with Bader's analysis of the density", "program": "our DFT code", "known_error": "In our tests on over 100 crystals, our DFT code's and VASP's mean charges of an element differed by 0.01 e in the median, and by about 0.3 e at most, in perchlorates, where our DFT code's match a calculation with all the electrons."}, "notes": ["A Bader charge is not an oxidation state: in a salt it's usually smaller, and in an alloy it also counts how the atoms share the space.", "Our own script averages the atoms' charges, and gives any maximum of the density on a bond between two like atoms of a non-metal or metalloid to those atoms.", "Electrons between the atoms, as in an electride, count as an atom's unless the density has a maximum there."], "values": {"mean_charges_e": {"Ca": 1.46, "Pd": -0.65, "As": -0.82}, "mean_basin_volumes_Å3": {"Ca": 13.9, "Pd": 23.9, "As": 26.3}}, "structure": {"cell": {"a": 4.23, "c": 8.278}, "sites": [["Ca", "2a", 0, 0, 0], ["Pd", "2c", "1/3", "2/3", 0.25], ["As", "2d", "1/3", "2/3", 0.75]], "relaxed_in": "r²SCAN", "starting_structure": "a calculated one from the Alexandria database"}, "ground_state": {"method": "r²SCAN", "program": "our DFT code", "energy_above_hull_meV_per_atom": 10, "magnetic_order": "none"}, "notes_on_the_results": {"notes": ["The remaining notes are on the crystal's structure and ground state.", "The crystal lies 10 meV per atom above another structure of this formula, one built by analogy with a form of BaPdAs, in space group P-6m2."]}, "run_times": {"this_property": ["Our DFT code, r²SCAN single point with Bader charges (6 atoms, 864 k-points): 24 s on 4 vCPUs (Intel Xeon)."]}}